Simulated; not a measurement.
{"material": "amorphous Sb₃₂Si₇Te₆₁", "nominal_atomic_percent": {"Sb": 32.0, "Si": 7.0, "Te": 61.0}, "how_its_cells_were_made": "A learned potential (a NEP) cooled 6 melts of about 100 atoms (starting temperature 1200 K) at 0.7 to 2.1 K/ps, under 0.3 GPa, and another, PET-MAD, annealed them. VASP, in r²SCAN+rVV10 without spin, then relaxed each glass's atoms and volume at 0 K. The melts were cooled under a load, which was chosen to bring six trial glasses near their measured densities. So fast a quench leaves more disorder than a real glass has, and the composition may really crystallise or unmix.", "cell": "Number 5 of 6. One cell's values scatter about the glass's.", "atoms_in_the_cell": {"Sb": 32, "Si": 7, "Te": 61}, "structure": {"method": "A learned potential's quench, last relaxed in r²SCAN+rVV10 by our DFT code.", "cubic_cell_side_angstrom": 15.196, "positions_angstrom": {"Sb": [[13.55, 10.19, 13.9], [6.41, 9.91, 15.13], [14.81, 2.13, 1.39], [10.97, 1.83, 14.69], [11.85, 6.51, 1.09], [1.72, 8.13, 9.02], [13.97, 5.59, 10.57], [6.91, 1.84, 12.85], [2.09, 9.85, 11.8], [3.15, 3.58, 6.98], [9.22, 5.06, 12.41], [5.63, 7.41, 2.9], [14.7, 9.24, 5.85], [11.38, 8.45, 12.14], [2.73, 2.2, 4.4], [4.77, 13.51, 12.5], [1.55, 9.06, 0.85], [10.53, 9.76, 1.12], [3.42, 12.84, 5.81], [2.0, 5.4, 2.37], [7.91, 2.87, 9.28], [5.79, 13.26, 4.2], [3.35, 2.19, 14.82], [0.92, 13.46, 14.32], [13.51, 5.46, 7.72], [8.25, 13.44, 10.22], [8.03, 6.83, 8.74], [7.53, 1.96, 5.29], [3.82, 9.7, 3.13], [8.59, 13.47, 14.93], [6.93, 11.9, 8.06], [12.29, 13.81, 12.08]], "Si": [[5.13, 9.24, 10.18], [10.82, 12.91, 7.84], [11.08, 8.42, 5.13], [9.4, 5.51, 5.21], [11.92, 14.83, 4.84], [0.62, 14.22, 3.62], [0.9, 2.9, 9.69]], "Te": [[10.3, 2.85, 10.95], [6.7, 5.05, 10.63], [11.45, 12.2, 15.14], [13.5, 0.26, 14.4], [2.98, 11.33, 14.13], [8.98, 6.64, 1.23], [4.68, 11.96, 1.53], [11.6, 1.86, 5.69], [2.95, 1.6, 9.0], [2.33, 15.09, 12.39], [0.26, 3.74, 3.96], [0.5, 8.03, 13.62], [9.21, 11.58, 6.39], [14.69, 2.07, 11.64], [0.69, 6.67, 6.67], [12.02, 5.98, 13.47], [4.08, 11.53, 10.0], [11.22, 11.75, 10.03], [9.42, 0.76, 1.81], [11.73, 10.33, 3.68], [5.93, 15.13, 10.35], [1.99, 0.01, 1.71], [4.9, 3.69, 1.67], [8.08, 10.78, 2.05], [9.79, 13.88, 3.7], [12.29, 8.9, 7.31], [4.52, 3.49, 12.68], [9.8, 4.37, 7.49], [1.36, 0.14, 5.78], [9.55, 15.11, 12.81], [7.44, 11.56, 13.04], [5.93, 15.18, 14.78], [12.2, 3.7, 1.59], [4.42, 7.84, 8.17], [8.59, 7.94, 5.52], [14.8, 12.03, 12.08], [5.27, 10.53, 5.49], [5.93, 14.34, 6.92], [15.13, 7.35, 2.49], [12.93, 13.15, 6.5], [1.0, 3.89, 14.78], [13.16, 0.38, 10.03], [8.31, 3.52, 14.75], [8.49, 7.97, 14.03], [9.68, 15.1, 8.36], [8.21, 4.13, 3.51], [4.34, 8.14, 12.3], [10.55, 6.7, 9.98], [13.84, 8.44, 10.59], [14.66, 2.9, 7.61], [5.62, 1.02, 3.47], [4.71, 6.26, 0.46], [1.04, 10.6, 7.77], [11.74, 6.08, 4.32], [1.57, 5.19, 10.61], [13.45, 14.49, 2.8], [1.15, 11.82, 4.07], [14.72, 11.03, 1.14], [5.98, 3.86, 6.83], [3.54, 6.55, 4.63], [7.66, 9.3, 10.19]]}}, "density": {"method": "The volume that VASP's r²SCAN+rVV10 gave after the learned potential's quench.", "known_error": "It was about 4% under the measured density in 32 chalcogenide glasses and films.", "g_per_cm3": 5.62}, "thermal_conductivity": {"method": "Calculated by the harmonic theory of Allen and Feldman, in r²SCAN+rVV10 without spin, by our plane-wave PAW DFT code. That relaxed the cell's atoms again at its volume, to 0.003 eV/Å, and found its force constants by perturbation theory, at 300 eV and Γ. They were interpolated to 4×4×4 wavevectors, with the long-ranged forces of the Born charges. A mode's diffusivity sums its couplings to the others by the heat flux, and we gave that sum's delta function a Gaussian's standard deviation of 0.28 meV, which is four spacings of the lower half of the modes. The modes have Bose–Einstein statistics, and the structure is frozen at every temperature. Anharmonicity, the long free paths of sound waves, any electrons' heat and a film's interfaces are left out.", "known_error": "It usually reads low, and it failed its check on changes. For about 35 chalcogenide glasses and films at room temperature, it gave a median of about 0.75 of the measured value, and 0.6 to 1.15 for eight in ten. Most bulk selenides read about 0.7, as did Ge₂Sb₂Te₅, the best-measured film, while one laboratory's films and two Te-rich glasses mostly read high. It followed the changes among bulk Ge–Ga–Se glasses, but among like tellurides it did worse than assuming none. Other temperatures are unchecked, and many such glasses soften or crystallise below 600 K.", "at_300_k_w_per_m_k": 0.166, "along_x_y_and_z_at_300_k_w_per_m_k": [0.173, 0.162, 0.164], "by_temperature_w_per_m_k": {"100 K": 0.156, "150 K": 0.162, "200 K": 0.165, "250 K": 0.166, "300 K": 0.166, "400 K": 0.167, "500 K": 0.167, "600 K": 0.167}}, "dielectric_response": {"method": "Perturbation theory in r²SCAN+rVV10 by our DFT code, on one shifted k-point, with the ions' part from the harmonic modes at Γ. One soft mode can dominate that part in a cell.", "known_error": "These weren't checked against measurements, and defect levels in a quenched cell's gap can inflate them. In 99 chalcogenide cells the electronic constant was a median 6% above that of a method in VASP, and the static one 9%. In this cell, the program warned that the k-points may be too few for this response.", "electronic_dielectric_constant": 19.7, "static_dielectric_constant": 56.8, "mean_born_charges_e": {"Sb": 3.38, "Si": 2.35, "Te": -2.04}}, "notes_on_the_results": {"remarks": ["1 of the 6 melts showed Bragg peaks at first, and ended amorphous only when cooled again, faster."]}, "run_times": ["r²SCAN+rVV10 relaxation, perturbation theory with a field and Allen–Feldman sums in our DFT code (100 atoms): 2,900 s on 16 vCPUs (AMD EPYC)."]}